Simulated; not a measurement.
{"formula": "VNi5Pt6", "space_group": "Cmmm", "property": "magnetocrystalline anisotropy and orbital moments", "method": {"name": "r²SCAN with spin–orbit coupling, in the projected form, by second variation, summed by tetrahedra", "program": "dft", "known_error": "On 20 ferromagnetic metals in our tests, given their measured structures and orders, it had the measured easy direction for 16 and the anisotropy constant within a factor of two for 10, but another order can reverse its sign. r²SCAN has no unique form for spins that can tilt. On 60 random magnets with small cells, in the DFT code but with smearing, older PAW data and coarser k-meshes, the spin–orbit part in its multicollinear form, which we trust less, differed from the projected form's by a median of 21%, and had the other sign for 6. In the projected form, second variation came within 10% of self-consistent runs for 56 of the 58 of those that had both."}, "notes": ["The anisotropy field is 2K/M, the magnetic hardness is √(K/μ₀M²), and the bound on the energy product is for a coercivity as large as that field.", "With so heavy an element, second variation can be a third off a self-consistent result.", "The anisotropy is for 0 K, and includes the dipolar energy. We haven't tested the orbital moments against measurements.", "The remaining notes are on the crystal's structure and ground state.", "r²SCAN can give a metal moments that are too large, or that the real one lacks, and can choose the wrong order."], "values": {"anisotropy_constant_MJ_per_m3": 1.46, "anisotropy_energy_meV_per_magnetic_atom": 0.24, "easy_axis": "a", "hard_axis": "b", "direction_is_clear_of_the_k_point_error": true, "anisotropy_field_T": 11, "magnetic_hardness_parameter": 4.11, "bound_on_the_energy_product_kJ_per_m3": 22, "spin_magnetisation_T": 0.33, "orbital_moments_μB": {"spins along a": {"V": -0.002, "Ni1": 0.02, "Ni2": 0.004, "Ni3": 0.026, "Pt1": 0.074, "Pt2": 0.066}, "spins along c": {"V": -0.007, "Ni1": 0.071, "Ni2": 0.017, "Ni3": 0.049, "Pt1": 0.055, "Pt2": 0.059}}}, "structure": {"cell": {"a": 3.816, "b": 11.453, "c": 7.26}, "sites": [["V", "2a", 0, 0, 0], ["Ni", "2d", 0, 0, 0.5], ["Ni", "4i", 0, 0.3347, 0], ["Ni", "4j", 0, 0.3383, 0.5], ["Pt", "4l", 0, 0.5, 0.2436], ["Pt", "8n", 0, 0.1671, 0.2508]], "relaxed_in": "r²SCAN", "starting_structure": "a calculated one from the Alexandria database"}, "ground_state": {"method": "r²SCAN", "program": "dft", "energy_above_hull_meV_per_atom": 0, "magnetic_order": "ferrimagnetic"}, "notes_on_the_results": {"notes": ["In the calculated order, spins are parallel out to 2.66 Å, and opposed in all of the Ni2–V pairs at 2.69 Å and in none of the Ni2–Ni2 pairs at 2.72 Å. An element's sites are numbered as they come in the structure. The real crystal's pattern can be another.", "Spin–orbit coupling is added to the collinear state by second variation. In r²SCAN the spin moments within atomic spheres are V −0.77, Ni1 0.91, Ni2 0.76, Ni3 0.93, Pt1 0.22, Pt2 0.24 μB. The magnetic atoms are taken to be those of V, Ni1, Ni2 and Ni3.", "The easiest direction is a. Spins along c cost 0.242 meV per magnetic atom more, and along b, the hardest, 0.372. The barrier between the first two is K = 1.46 MJ/m³, to within about 0.23 from the k-points and how they are summed.", "In meV per magnetic atom, the energy along c less that along a is made of +0.315 from spin–orbit coupling in second variation with smearing, −0.076 from removing the smearing and +0.002 from the dipolar fields between the atoms (without a sample's shape). Half the change in each element's spin–orbit energy is V +0.012, Ni −0.302, Pt +0.650. That splits what two elements cause together equally between them, and would add up to the first part if second order were exact.", "Orbital moments are means over a site's atoms, projected on orthogonalised (Löwdin) atomic orbitals, in second variation, and positive where parallel to the atom's spin.", "The dipolar part is summed over the spin density of the run without spin–orbit coupling. It leaves out each atom's field on itself, taking an atom to be all the points that lie nearest to it.", "In its projected form, r²SCAN sees the spin density only along the direction that is being tested, so a tilt of the spins away from that direction has no exchange field.", "By the DFT code's own check, the state without spin–orbit coupling may be unstable. No lower one was sought, and it could have another anisotropy.", "The finest k-mesh has 8,100 points. The directions' energies are summed on it by tetrahedra, which have no smearing but converge more slowly with the k-mesh. The density, the spin and orbital moments and the elements' shares have a Gaussian smearing of 0.1 eV. The PAW data and the cutoff, of 627 eV, are the defaults of the DFT code."]}, "run_times": {"this_property": ["r²SCAN single point (12 atoms, 300 k-points, spin-polarised): 27 s on 8 vCPUs (Intel Xeon).", "NumPy and SciPy, dipolar sum over the spin density: 4 s on 8 vCPUs (Intel Xeon).", "r²SCAN single point with force-theorem magnetic anisotropy, continued from the converged state, 2 runs (12 atoms, 300 k-points, spin-polarised): 4.5 min (2,400-point k-mesh for the non-self-consistent bands) and 9.8 min (8,100-point k-mesh for the non-self-consistent bands) on 8 vCPUs (Intel Xeon).", "Together these used 2.0 vCPU-hours."]}}